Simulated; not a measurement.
{"material": "Zr(0001) on AlF₃(11−20) (rhombohedral trifluoride structure)", "family": "metal films on ceramics with which they would react", "design": {"metal": "Zr(0001)", "substrate": "AlF3(11-20)"}, "interface": "Zr(0001) on AlF₃(11−20) (rhombohedral trifluoride structure)", "metal_structure": "hcp", "model": "A clean film on a clean face, at 0 K. It is strained to a common cell with at least six of its atoms to a layer, and never to a smaller one or a multiple of that, even where the two lattices match, so it usually meets the face at many different sites. The work of adhesion is the work to part them, or twice the metal's surface energy if that is less. The contact angle follows from it by the Young–Dupré equation.", "method": "r²SCAN+rVV10 with PAW at 450 eV, in the DFT code. The learned potential PET-MAD searched for the face's reconstruction and the film's placing, and DFT relaxed the lowest that it found, with the ceramic's lower half held and the film's outer layers rigid. There is no dipole correction. Each material's crystal and surface energy, and an insulator's band edges, were calculated once beforehand, and aren't among this design's timed runs.", "check_against_measurements": {"summary": "This method failed its check. On 45 pairs that would react, changes in the work of adhesion were 1.3 J/m² from those of liquid drops, mostly read at second hand, where 0.45 was allowed and predicting none gives 0.94. Under half of the large changes had the right sign. The drops' works were divided by 0.78, for temperature. A real drop lies on the products of its reaction, while this film lies on the unreacted crystal. The angle was not scored, and the height and any barrier are unchecked.", "properties": {}}, "caution": "Some of these results are doubtful; see the notes after them.", "work_of_adhesion_J_per_m2": 1.14, "work_to_part_J_per_m2": 1.14, "work_to_part_before_sides_relax_J_per_m2": 2.64, "work_to_part_by_PET_MAD_J_per_m2": 0.84, "given_back_as_sides_relax_J_per_m2": {"film": 0.09, "ceramic": 1.42}, "contact_angle_degrees": 115, "metal_surface_energy_J_per_m2": 1.95, "ceramic_surface_energy_mean_of_both_faces_J_per_m2": 1.27, "first_layer_above_highest_ceramic_atom_angstrom": 1.31, "first_layer_to_nearest_ceramic_atom": {"Zr–F": {"least_angstrom": 2.11, "mean_angstrom": 2.33, "film_atoms": 11, "film_atoms_near_the_least": 10, "near_means_within_angstrom": 0.35}, "Zr–Al": {"least_angstrom": 2.91, "mean_angstrom": 3.24, "film_atoms": 11, "film_atoms_near_the_least": 7, "near_means_within_angstrom": 0.35}}, "in_the_top_angstrom_of_a_cell_of_the_bare_face": "3 F", "area_angstrom2": 103.9, "film_principal_strains": [0.0303, 0.0123], "angle_as_laid_between_film_shortest_in_plane_bond_and_face_shortest_repeat_degrees": 11.1, "k_mesh": [3, 2, 1], "electron_barrier_with_HSE06_edges_eV": 2.89, "ceramic_HSE06_gap_on_its_mesh_eV": 10.71, "barrier_range_over_the_middle_atoms_eV": 1.23, "barrier_definition": "The bulk's HSE06 conduction edge, lined up on the electrostatic potential at the slab's middle atoms, less the slab's r²SCAN+rVV10 Fermi level. The range is the span of those atoms' line-ups. That span is between single sites of a thin, relaxed slab, and isn't the mean's error. In 173 test designs the innermost atoms alone moved the mean by at most about 0.25 eV.", "bulk_HSE06_and_r2SCAN_edges_seconds_on_16_CPUs": 45, "crystals": ["AlF₃ is indexed in R-3c, with a = 4.802 Å, c = 12.491 Å, as DFT relaxed it. It started from the Crystallography Open Database's entry 1000467, which PET-MAD relaxed first."], "structure_relaxed_by_PET_MAD": {"cell_angstrom": [[-7.217, -4.994, 0.0], [6.366, -9.988, 0.0], [0.0, 0.0, 29.958]], "elements": ["F", "F", "F", "F", "F", "F", "F", "F", "F", "Al", "Al", "Al", "Al", "Al", "Al", "F", "F", "F", "F", "F", "F", "F", "F", "F", "F", "F", "F", "F", "F", "F", "F", "F", "F", "Al", "Al", "Al", "Al", "Al", "Al", "F", "F", "F", "F", "F", "F", "F", "F", "F", "F", "F", "F", "F", "F", "F", "F", "F", "F", "Al", "Al", "Al", "Al", "Al", "Al", "F", "F", "F", "F", "F", "F", "F", "F", "F", "F", "F", "F", "F", "F", "F", "F", "F", "F", "Al", "Al", "Al", "Al", "Al", "Al", "F", "F", "F", "F", "F", "F", "F", "F", "F", "Zr", "Zr", "Zr", "Zr", "Zr", "Zr", "Zr", "Zr", "Zr", "Zr", "Zr", "Zr", "Zr", "Zr", "Zr", "Zr", "Zr", "Zr", "Zr", "Zr", "Zr", "Zr", "Zr", "Zr", "Zr", "Zr", "Zr", "Zr", "Zr", "Zr", "Zr", "Zr", "Zr", "Zr", "Zr", "Zr", "Zr", "Zr", "Zr", "Zr", "Zr", "Zr", "Zr", "Zr"], "positions_angstrom": [[-4.504, -9.116, 5.5], [-4.22, -4.122, 5.5], [2.43, -9.116, 5.5], [0.468, -0.872, 5.5], [-0.1, -10.86, 5.5], [0.184, -5.866, 5.5], [-2.302, -9.988, 6.392], [-2.018, -4.994, 6.392], [4.632, -9.988, 6.392], [-0.555, -10.045, 6.85], [-0.271, -5.051, 6.85], [0.013, -0.057, 6.85], [-4.048, -9.931, 6.85], [-3.765, -4.937, 6.85], [2.885, -9.931, 6.85], [1.449, -4.995, 7.476], [-5.485, -4.995, 7.476], [1.165, -9.989, 7.476], [-0.776, -8.458, 7.646], [-0.492, -3.464, 7.646], [-1.059, -13.452, 7.646], [-3.543, -6.525, 7.646], [3.107, -11.519, 7.646], [3.391, -6.525, 7.646], [-0.717, -6.025, 8.249], [-0.434, -1.031, 8.249], [-1.001, -11.019, 8.249], [-3.602, -8.957, 8.248], [-3.318, -3.963, 8.248], [3.332, -8.957, 8.248], [1.591, -2.497, 8.707], [1.024, -12.485, 8.707], [1.307, -7.491, 8.707], [-3.899, -7.464, 9.167], [2.751, -12.458, 9.167], [3.034, -7.464, 9.167], [-0.419, -7.519, 9.167], [-0.136, -2.525, 9.167], [-0.703, -12.513, 9.167], [-2.159, -7.491, 9.636], [-1.876, -2.497, 9.636], [4.774, -7.491, 9.636], [0.124, -3.998, 10.129], [-0.444, -13.987, 10.129], [-0.16, -8.992, 10.129], [-4.158, -5.99, 10.129], [2.492, -10.984, 10.129], [2.776, -5.99, 10.129], [-4.274, -8.464, 10.658], [-4.006, -3.492, 10.646], [2.648, -8.468, 10.642], [0.278, -1.552, 10.64], [-0.324, -11.505, 10.67], [-0.035, -6.5, 10.645], [-2.296, -10.0, 11.107], [-2.03, -5.005, 11.182], [4.632, -10.023, 11.054], [-0.563, -9.949, 11.562], [-0.275, -4.979, 11.58], [-0.011, -0.05, 11.508], [-4.032, -9.993, 11.564], [-3.772, -4.997, 11.61], [2.899, -9.989, 11.558], [1.466, -4.98, 12.071], [-5.522, -4.977, 12.062], [1.162, -9.97, 12.072], [-0.859, -8.431, 12.512], [-0.509, -3.455, 12.547], [-1.212, -13.514, 12.462], [-3.565, -6.454, 12.705], [3.166, -11.529, 12.464], [3.46, -6.481, 12.589], [-0.637, -5.926, 13.08], [-0.394, -0.923, 13.049], [-0.986, -10.905, 13.087], [-3.595, -9.047, 13.066], [-3.433, -3.997, 13.104], [3.352, -8.991, 13.019], [-5.62, -7.484, 13.501], [0.946, -12.466, 13.394], [1.331, -7.48, 13.394], [-3.918, -7.645, 14.09], [2.682, -12.422, 13.984], [2.994, -7.53, 14.009], [-0.363, -7.453, 13.984], [-0.108, -2.421, 14.0], [-0.767, -12.493, 13.755], [-2.127, -7.353, 14.462], [-1.885, -2.464, 14.364], [-2.405, -12.437, 14.461], [-4.02, -5.632, 15.508], [2.368, -10.75, 14.601], [2.93, -5.959, 15.118], [-0.02, -4.004, 14.998], [-0.357, -13.37, 15.259], [-0.21, -9.061, 14.811], [-3.316, -9.358, 16.763], [-3.862, -12.538, 16.969], [-1.378, -14.887, 16.834], [-5.357, -7.069, 16.75], [-6.869, -13.46, 16.789], [-4.511, -15.631, 16.669], [-2.226, -17.956, 16.72], [-6.358, -10.38, 16.642], [-0.444, -11.663, 17.153], [-5.271, -18.893, 16.837], [-9.386, -11.37, 16.776], [-3.552, -7.498, 19.266], [-4.437, -10.702, 19.271], [-1.956, -13.032, 19.344], [0.487, -15.174, 19.242], [-7.509, -11.631, 19.289], [-5.202, -13.981, 19.355], [-2.692, -16.177, 19.254], [-6.699, -8.448, 19.191], [-8.479, -14.72, 19.25], [-5.786, -17.074, 19.335], [-3.439, -19.385, 19.237], [-2.952, -9.376, 21.889], [-3.762, -12.554, 21.889], [-1.37, -14.824, 21.889], [-5.344, -7.106, 21.889], [-6.966, -13.462, 21.889], [-4.573, -15.732, 21.889], [-2.181, -18.002, 21.889], [-6.155, -10.284, 21.889], [-0.559, -11.646, 21.889], [-5.384, -18.91, 21.889], [-9.358, -11.192, 21.889], [-3.479, -7.56, 24.458], [-4.29, -10.738, 24.458], [-1.897, -13.008, 24.458], [0.495, -15.278, 24.458], [-7.493, -11.646, 24.458], [-5.101, -13.916, 24.458], [-2.708, -16.186, 24.458], [-6.682, -8.468, 24.458], [-8.304, -14.824, 24.458], [-5.912, -17.094, 24.458], [-3.519, -19.364, 24.458]]}, "structure_relaxed_by_DFT": {"cell_angstrom": [[-7.217, -4.994, 0.0], [6.366, -9.988, 0.0], [0.0, 0.0, 29.958]], "elements": ["F", "F", "F", "F", "F", "F", "F", "F", "F", "Al", "Al", "Al", "Al", "Al", "Al", "F", "F", "F", "F", "F", "F", "F", "F", "F", "F", "F", "F", "F", "F", "F", "F", "F", "F", "Al", "Al", "Al", "Al", "Al", "Al", "F", "F", "F", "F", "F", "F", "F", "F", "F", "F", "F", "F", "F", "F", "F", "F", "F", "F", "Al", "Al", "Al", "Al", "Al", "Al", "F", "F", "F", "F", "F", "F", "F", "F", "F", "F", "F", "F", "F", "F", "F", "F", "F", "F", "Al", "Al", "Al", "Al", "Al", "Al", "F", "F", "F", "F", "F", "F", "F", "F", "F", "Zr", "Zr", "Zr", "Zr", "Zr", "Zr", "Zr", "Zr", "Zr", "Zr", "Zr", "Zr", "Zr", "Zr", "Zr", "Zr", "Zr", "Zr", "Zr", "Zr", "Zr", "Zr", "Zr", "Zr", "Zr", "Zr", "Zr", "Zr", "Zr", "Zr", "Zr", "Zr", "Zr", "Zr", "Zr", "Zr", "Zr", "Zr", "Zr", "Zr", "Zr", "Zr", "Zr", "Zr"], "positions_angstrom": [[-4.504, -9.116, 5.5], [-4.22, -4.122, 5.5], [2.43, -9.116, 5.5], [0.468, -0.872, 5.5], [-0.1, -10.86, 5.5], [0.184, -5.866, 5.5], [-2.302, -9.988, 6.392], [-2.018, -4.994, 6.392], [4.632, -9.988, 6.392], [-0.555, -10.045, 6.85], [-0.271, -5.051, 6.85], [0.013, -0.057, 6.85], [-4.048, -9.931, 6.85], [-3.765, -4.937, 6.85], [2.885, -9.931, 6.85], [1.449, -4.995, 7.476], [-5.485, -4.995, 7.476], [1.165, -9.989, 7.476], [-0.776, -8.458, 7.646], [-0.492, -3.464, 7.646], [-1.059, -13.452, 7.646], [-3.543, -6.525, 7.646], [3.107, -11.519, 7.646], [3.391, -6.525, 7.646], [-0.717, -6.025, 8.249], [-0.434, -1.031, 8.249], [-1.001, -11.019, 8.249], [-3.602, -8.957, 8.248], [-3.318, -3.963, 8.248], [3.332, -8.957, 8.248], [1.591, -2.497, 8.707], [1.024, -12.485, 8.707], [1.307, -7.491, 8.707], [-3.899, -7.464, 9.167], [2.751, -12.458, 9.167], [3.034, -7.464, 9.167], [-0.419, -7.519, 9.167], [-0.136, -2.525, 9.167], [-0.703, -12.513, 9.167], [-2.159, -7.491, 9.636], [-1.876, -2.497, 9.636], [4.774, -7.491, 9.636], [0.124, -3.998, 10.129], [-0.444, -13.987, 10.129], [-0.16, -8.992, 10.129], [-4.158, -5.99, 10.129], [2.492, -10.984, 10.129], [2.776, -5.99, 10.129], [-4.278, -8.484, 10.625], [-4.006, -3.496, 10.616], [2.646, -8.487, 10.608], [0.275, -1.529, 10.609], [-0.326, -11.491, 10.639], [-0.039, -6.488, 10.616], [-2.304, -10.01, 11.082], [-2.043, -5.012, 11.126], [4.632, -10.015, 11.042], [-0.575, -9.941, 11.581], [-0.299, -4.98, 11.592], [-0.014, -0.044, 11.53], [-4.037, -10.0, 11.583], [-3.764, -4.981, 11.627], [2.899, -9.997, 11.579], [1.446, -4.987, 12.051], [-5.513, -4.965, 12.037], [1.156, -9.967, 12.048], [-0.874, -8.426, 12.495], [-0.575, -3.464, 12.505], [-1.187, -13.514, 12.482], [-3.557, -6.431, 12.7], [3.158, -11.532, 12.455], [3.432, -6.478, 12.591], [-0.707, -5.955, 13.04], [-0.384, -0.941, 13.02], [-0.993, -10.921, 13.048], [-3.578, -9.029, 13.023], [-3.415, -3.964, 13.074], [3.347, -8.972, 12.978], [-5.646, -7.556, 13.205], [0.947, -12.456, 13.401], [1.302, -7.439, 13.326], [-4.035, -7.63, 14.038], [2.697, -12.407, 14.028], [2.944, -7.55, 14.017], [-0.374, -7.444, 14.002], [-0.043, -2.447, 13.971], [-0.757, -12.483, 13.789], [-2.193, -7.438, 14.487], [-1.841, -2.413, 14.361], [-2.413, -12.419, 14.43], [-3.985, -5.623, 15.431], [2.391, -10.712, 14.561], [2.94, -5.897, 15.113], [-0.058, -4.068, 14.891], [-0.384, -13.465, 15.237], [-0.184, -9.074, 14.752], [-3.227, -9.343, 16.638], [-3.808, -12.471, 16.886], [-1.409, -14.904, 16.752], [-5.322, -7.049, 16.752], [-6.834, -13.431, 16.742], [-4.511, -15.666, 16.648], [-2.175, -17.992, 16.632], [-6.312, -10.36, 16.571], [-0.427, -11.72, 17.1], [-5.213, -18.89, 16.767], [-9.292, -11.334, 16.619], [-3.493, -7.456, 19.165], [-4.412, -10.6, 19.183], [-2.012, -13.08, 19.242], [0.416, -15.116, 19.142], [-7.458, -11.583, 19.196], [-5.191, -13.993, 19.258], [-2.689, -16.241, 19.203], [-6.726, -8.454, 19.119], [-8.546, -14.692, 19.126], [-5.777, -17.081, 19.248], [-3.438, -19.401, 19.155], [-2.941, -9.392, 21.786], [-3.752, -12.57, 21.786], [-1.359, -14.84, 21.786], [-5.333, -7.122, 21.786], [-6.955, -13.478, 21.786], [-4.562, -15.748, 21.786], [-2.17, -18.018, 21.786], [-6.144, -10.3, 21.786], [-0.548, -11.662, 21.786], [-5.373, -18.926, 21.786], [-9.347, -11.208, 21.786], [-3.468, -7.576, 24.355], [-4.279, -10.754, 24.355], [-1.886, -13.024, 24.355], [0.506, -15.294, 24.355], [-7.482, -11.662, 24.355], [-5.09, -13.932, 24.355], [-2.697, -16.202, 24.355], [-6.671, -8.484, 24.355], [-8.293, -14.84, 24.355], [-5.9, -17.11, 24.355], [-3.508, -19.38, 24.355]]}, "notes_on_the_results": {"warnings": ["This interface has reacted: the film has pulled 1 F out of place, breaking each one's shortest bond to the ceramic. So these works are not those of an intact interface.", "By PET-MAD's energies of known phases, these two would react, by 0.15 eV an atom. This is their contact before any new phase has grown."]}, "run_times": ["search of a film's placings with PET-MAD (140 atoms): 201 s on 16 vCPUs (AMD EPYC).", "r²SCAN+rVV10 relaxation of a slab, 5 runs (44 to 140 atoms): 28 to 555 s each on 16 vCPUs (AMD EPYC).", "r²SCAN+rVV10 levels of a slab (140 atoms): 65 s on 16 vCPUs (AMD EPYC)."]}